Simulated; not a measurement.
{"formula": "AlAs", "crystal": "AlAs", "space_group": "F-43m", "property": "how much a point defect lowers the lattice thermal conductivity", "of": {"defect": "H on As's site", "site": "4c (0.25, 0.25, 0.25)", "charge": 2, "unpaired_electrons": 0, "guest's_distance_from_that_site_in_r²SCAN_Å": 0.96, "masses_amu": {"H": 1.0, "As": 74.9}, "1e20_per_cm3_as_percent_of_the_atoms": 0.23}, "series": ["Defects on As's site in AlAs, at a charge of +2, as scatterers of heat", "H on As's site in AlAs, at each charge, as a scatterer of heat", "H on As's site in different crystals, at a charge of +2, as a scatterer of heat"], "method": {"programs": "VASP 6.6.1 for the forces, phono3py 4.13 for three-phonon scattering and the Boltzmann equation, FourPhonon 1.3 for four-phonon scattering, and our own scripts for the sum over the three lowest branches, isotope scattering (by Tamura's formula), relaxations, force constants and T-matrix", "steps": ["The defect's spin and starting structure were taken from a separate search of ours in VASP, among several structures. By that search's energies in r²SCAN, set against HSE06's band edges, this is its stable charge for Fermi levels from 0 to 0.91 eV above the valence-band top, in a gap of 2.09 eV.", "It was relaxed in r²SCAN in supercells of 64 and 216 sites, and from r²SCAN's structure in HSE06 and in PBEsol in 64, each at that method's own lattice constants, in a uniform background charge. Since one k-point can distort a defect in the small supercell, r²SCAN relaxed it there with 4 symmetric ones, and the force that one alone then leaves was taken out of the other two methods' relaxations. Its distances and stretching constants are given for the large supercell in r²SCAN, and for the small one in the other two.", "In each of those, force constants were calculated for the guest and its first neighbours, and for any far-moved or spin-bearing atoms and their neighbours, by moves of ±0.02 Å, with symmetry used for equivalent atoms. In r²SCAN's small supercell that was done for the nearest 19 atoms, out to about the second neighbours, and every method takes the outer ones' part from there. HSE06 and PBEsol take the change from the small supercell to the large one from r²SCAN. Further out, to about 11 Å, the change in the force constants comes from the defect's strain and the pure crystal's third-order constants.", "Each phonon's rate of scattering is the T-matrix's, which holds to all orders for one defect in an endless crystal (after Mingo and others, 2010). It's averaged over the defect's orientations, multiplied by the concentration, and added to the phonon's other rates. A rate that is given for a frequency is a weighted mean over the phonons within about 12% of it, each scaled to it as the fourth power (or within about 20% and as the square, for the pure crystal's). So near a sharp resonance it can be far from the rate at that very frequency. Mass and bonds interfere, so their separate parts don't add up to the whole. A resonance here is a frequency at which one scattering channel's phase shift rises through an odd multiple of π/2, where that channel scatters as strongly as it can. It may be sharp or very broad, and is counted only if the shift goes on by at least 0.1π before it falls back. The shifts are found with the crystal's spectrum smoothed over about 0.2% of its highest frequency, so a resonance that needs a sharper feature of that spectrum, such as a flat band's edge, isn't counted. In 200 tests on coarser grids of frequencies and wavevectors, 96% gave the same result within 3%. In the others the lowest resonance moved by up to 60%, or was found on only one grid.", "The pure crystal was relaxed in each method, at 0 K and with no thermal expansion. HSE06's was relaxed in r²SCAN with the hybrid's change in the forces and stress added, as found in a supercell of 64 atoms.", "Its harmonic force constants come from moving each atom by ±0.02 Å, in r²SCAN in a supercell of 216 atoms. HSE06's and PBEsol's are those, plus the method's own difference from r²SCAN in 64 atoms. Each supercell has one k-point, away from Γ, and a cutoff of 420 eV. The dipoles' long-range part has VASP's Born charges in PBEsol, and the electronic permittivity in r²SCAN from our DFT code. It's multiplied by 0.99 in HSE06 and 0.89 in PBEsol, as fitted to their distant force constants.", "Its third- and fourth-order constants were fitted to the forces in small, randomly shaken supercells, in r²SCAN and in PBEsol. HSE06 has no fit of its own. It takes r²SCAN's, with the third order multiplied by 1.01, the ratio of the two methods' cubic forces in one shaken supercell.", "The conductivity is the lattice's alone, with three-phonon, four-phonon and natural isotope scattering, and is a mean over directions unless one is named. Relaxation times were summed over a mesh of 29,791 wavevectors, except in the three lowest branches, which our own script summed over 6,000 distinct ones that crowd towards Γ. There the three- and four-phonon rates are interpolated, with the three-phonon ones near Γ calculated on meshes two and four times as fine. For longer waves than were calculated, both are taken to fall as the square of the frequency. What the full solution of the Boltzmann equation adds to the relaxation times' result was taken from a mesh of 9,261 wavevectors, and the tunnelling between branches was added."], "known_error": "This method missed our pass mark against measurements at 300 K. For 11 impurities that give few free carriers, r²SCAN's added thermal resistivity is typically off by a factor of 1.6, either way, where the mark was 1.5. The worst three are off by 2.5 to 3, and the conductivity itself typically by 22%. Of 21 pairs of their samples that differ clearly, 15 are in the right order. A twelfth impurity gave no result. It's much worse for dopants that give free carriers. For five in Si, 3C-SiC and GaN, the measured added resistivity is typically four times r²SCAN's, and can be far more, probably because the carriers' own scattering is left out. So these values aren't those of a crystal with that many free carriers. The change in the force constants is cut off beyond the nearest atoms, in every method alike. Against r²SCAN's own forces for a frozen sound wave, on ten dopants, that put the bonds' part of the scattering off by about 10% in the middle of the acoustic band, and by a typical factor of 1.5 (2.7 at worst) at the lowest frequencies tested, either way. Against published calculations of 12 defects, r²SCAN's added resistivity is within 40% for nine. For three shallow dopants it's about two to four times smaller than theirs, which we haven't explained."}, "results": {"r²SCAN": {"mean_conductivity_at_300_K_without_free_carriers_W_per_m_K": {"pure": 99.9, "1e17 per cm³": 99.3, "1e18 per cm³": 94.1, "1e19 per cm³": 66.1, "1e20 per cm³": 25.7, "1e21 per cm³": 7.85}, "defects_per_cm3_that_lower_it_by": {"a tenth": 1.8e+18, "half": 2.3e+19}, "with_1e20_defects_per_cm3": {"fall_at_300_K_percent": 74, "added_thermal_resistivity_at_300_K_m_K_per_kW": 29, "conductivity_at_300_K_with_part_of_the_scattering_W_per_m_K": {"the change of mass alone": 55.5, "the change of the bonds alone": 23.6}, "other_conductivities_W_per_m_K": {"at 200 K": {"pure": 173, "with_defects": 33.7}, "at 400 K": {"pure": 68.4, "with_defects": 21.4}, "at 600 K": {"pure": 39.9, "with_defects": 16.5}, "with boundaries that limit free paths to 20 nm, at 300 K": {"pure": 9.52, "with_defects": 5.8}, "with boundaries that limit free paths to 100 nm, at 300 K": {"pure": 27.6, "with_defects": 10.4}, "with boundaries that limit free paths to 1000 nm, at 300 K": {"pure": 68.7, "with_defects": 16.7}}, "below_which_half_of_the_heat_is_carried_by_relaxation_times_at_300_K": {"frequency_THz": {"pure": 2.5}, "free_path_nm": {"pure": 350}}, "mean_scattering_rates_of_phonons_at_300_K_per_ns": {"0.5 THz": {"by_the_defects": 0.099, "by_their_mass_alone": 0.015, "by_their_bonds_alone": 0.088, "in_the_pure_crystal": 1.0}, "1 THz": {"by_the_defects": 1.8, "by_their_mass_alone": 0.23, "by_their_bonds_alone": 1.9, "in_the_pure_crystal": 3.3}, "1.5 THz": {"by_the_defects": 12, "by_their_mass_alone": 1.2, "by_their_bonds_alone": 22, "in_the_pure_crystal": 4.8}, "2 THz": {"by_the_defects": 58, "by_their_mass_alone": 3.7, "by_their_bonds_alone": 160, "in_the_pure_crystal": 7.1}, "3 THz": {"by_the_defects": 100, "by_their_mass_alone": 23, "by_their_bonds_alone": 100, "in_the_pure_crystal": 18}, "4 THz": {"by_the_defects": 110, "by_their_mass_alone": 70, "by_their_bonds_alone": 99, "in_the_pure_crystal": 54}}}, "lowest_resonance": "none up to 4.5 THz, below which over 90% of the pure crystal's heat is carried", "the_guest's_neighbours": [{"to": "2 Al", "distance_Å": 1.92, "stretching_constant_eV_per_Å2": 0.2}, {"to": "2 Al", "distance_Å": 3.67, "stretching_constant_eV_per_Å2": -0.2}], "As's_neighbours_in_the_pure_crystal": [{"to": "4 Al", "distance_Å": 2.46, "stretching_constant_eV_per_Å2": 5.8}], "principal_stiffnesses_against_moving_that_atom_alone_eV_per_Å2": {"H": [1.7, 2.1, 2.4], "As in the pure crystal": [11.1, 11.1, 11.1]}}, "HSE06": {"mean_conductivity_at_300_K_without_free_carriers_W_per_m_K": {"pure": 99.6, "1e17 per cm³": 98.9, "1e18 per cm³": 93.8, "1e19 per cm³": 65.9, "1e20 per cm³": 25.2, "1e21 per cm³": 7.63}, "defects_per_cm3_that_lower_it_by": {"a tenth": 1.8e+18, "half": 2.3e+19}, "with_1e20_defects_per_cm3": {"fall_at_300_K_percent": 75, "added_thermal_resistivity_at_300_K_m_K_per_kW": 30, "conductivity_at_300_K_with_part_of_the_scattering_W_per_m_K": {"the change of mass alone": 55.6, "the change of the bonds alone": 23.5}, "other_conductivities_W_per_m_K": {"at 200 K": {"pure": 173, "with_defects": 32.9}, "at 400 K": {"pure": 68.3, "with_defects": 21.1}, "at 600 K": {"pure": 40.2, "with_defects": 16.3}, "with boundaries that limit free paths to 20 nm, at 300 K": {"pure": 9.58, "with_defects": 5.78}, "with boundaries that limit free paths to 100 nm, at 300 K": {"pure": 27.6, "with_defects": 10.3}, "with boundaries that limit free paths to 1000 nm, at 300 K": {"pure": 68.2, "with_defects": 16.6}}, "below_which_half_of_the_heat_is_carried_by_relaxation_times_at_300_K": {"frequency_THz": {"pure": 2.5}, "free_path_nm": {"pure": 360}}, "mean_scattering_rates_of_phonons_at_300_K_per_ns": {"0.5 THz": {"by_the_defects": 0.1, "by_their_mass_alone": 0.015, "by_their_bonds_alone": 0.092, "in_the_pure_crystal": 1.1}, "1 THz": {"by_the_defects": 1.8, "by_their_mass_alone": 0.23, "by_their_bonds_alone": 2.0, "in_the_pure_crystal": 3.3}, "1.5 THz": {"by_the_defects": 12, "by_their_mass_alone": 1.2, "by_their_bonds_alone": 24, "in_the_pure_crystal": 4.5}, "2 THz": {"by_the_defects": 61, "by_their_mass_alone": 3.8, "by_their_bonds_alone": 160, "in_the_pure_crystal": 7.2}, "3 THz": {"by_the_defects": 110, "by_their_mass_alone": 23, "by_their_bonds_alone": 96, "in_the_pure_crystal": 19}, "4 THz": {"by_the_defects": 110, "by_their_mass_alone": 71, "by_their_bonds_alone": 97, "in_the_pure_crystal": 46}}}, "lowest_resonance": "none up to 4.5 THz, below which over 90% of the pure crystal's heat is carried", "the_guest's_neighbours": [{"to": "2 Al", "distance_Å": 1.93, "stretching_constant_eV_per_Å2": 0.1}, {"to": "2 Al", "distance_Å": 3.66, "stretching_constant_eV_per_Å2": -0.2}], "As's_neighbours_in_the_pure_crystal": [{"to": "4 Al", "distance_Å": 2.46, "stretching_constant_eV_per_Å2": 5.9}], "principal_stiffnesses_against_moving_that_atom_alone_eV_per_Å2": {"H": [1.7, 2.1, 2.3], "As in the pure crystal": [11.3, 11.3, 11.3]}}, "PBEsol": {"mean_conductivity_at_300_K_without_free_carriers_W_per_m_K": {"pure": 70.6, "1e17 per cm³": 70.3, "1e18 per cm³": 67.3, "1e19 per cm³": 50.0, "1e20 per cm³": 20.6, "1e21 per cm³": 6.42}, "defects_per_cm3_that_lower_it_by": {"a tenth": 2.3e+18, "half": 3e+19}, "with_1e20_defects_per_cm3": {"fall_at_300_K_percent": 71, "added_thermal_resistivity_at_300_K_m_K_per_kW": 34, "conductivity_at_300_K_with_part_of_the_scattering_W_per_m_K": {"the change of mass alone": 45.1, "the change of the bonds alone": 19.1}, "other_conductivities_W_per_m_K": {"at 200 K": {"pure": 122, "with_defects": 27.0}, "at 400 K": {"pure": 48.3, "with_defects": 17.1}, "at 600 K": {"pure": 28.2, "with_defects": 12.9}, "with boundaries that limit free paths to 20 nm, at 300 K": {"pure": 8.2, "with_defects": 4.99}, "with boundaries that limit free paths to 100 nm, at 300 K": {"pure": 21.5, "with_defects": 8.52}, "with boundaries that limit free paths to 1000 nm, at 300 K": {"pure": 47.8, "with_defects": 13.4}}, "below_which_half_of_the_heat_is_carried_by_relaxation_times_at_300_K": {"frequency_THz": {"pure": 2.1}, "free_path_nm": {"pure": 310}}, "mean_scattering_rates_of_phonons_at_300_K_per_ns": {"0.5 THz": {"by_the_defects": 0.15, "by_their_mass_alone": 0.019, "by_their_bonds_alone": 0.14, "in_the_pure_crystal": 1.4}, "1 THz": {"by_the_defects": 2.9, "by_their_mass_alone": 0.3, "by_their_bonds_alone": 3.4, "in_the_pure_crystal": 3.4}, "1.5 THz": {"by_the_defects": 22, "by_their_mass_alone": 1.5, "by_their_bonds_alone": 74, "in_the_pure_crystal": 5.1}, "2 THz": {"by_the_defects": 110, "by_their_mass_alone": 5.6, "by_their_bonds_alone": 130, "in_the_pure_crystal": 14}, "3 THz": {"by_the_defects": 110, "by_their_mass_alone": 41, "by_their_bonds_alone": 98, "in_the_pure_crystal": 35}, "4 THz": {"by_the_defects": 110, "by_their_mass_alone": 88, "by_their_bonds_alone": 99, "in_the_pure_crystal": 43}}}, "lowest_resonance": {"frequency_THz": 4.2}, "the_guest's_neighbours": [{"to": "2 Al", "distance_Å": 1.92, "stretching_constant_eV_per_Å2": 0.6}, {"to": "2 Al", "distance_Å": 3.65, "stretching_constant_eV_per_Å2": -0.2}], "As's_neighbours_in_the_pure_crystal": [{"to": "4 Al", "distance_Å": 2.46, "stretching_constant_eV_per_Å2": 5.8}], "principal_stiffnesses_against_moving_that_atom_alone_eV_per_Å2": {"H": [1.4, 1.8, 2.8], "As in the pure crystal": [10.4, 10.4, 10.4]}}}, "agreement": "At 300 K, 1e20 of these defects per cm³ lower the mean conductivity by 74% in r²SCAN, 75% in HSE06 and 71% in PBEsol. So the methods agree closely on the added resistivity, whose largest value is 1.19 times the smallest. Beside that of the As that it replaces, the guest's mean stiffness is 81% lower in r²SCAN, 82% lower in HSE06 and 81% lower in PBEsol. In every method the change of the bonds alone scatters more than that of mass. The lowest resonance is at 4.2 THz in PBEsol, but r²SCAN and HSE06 have none in the range that was searched.", "structure": {"host": {"cell_in_Å": {"r²SCAN": {"a": 5.677}, "HSE06": {"a": 5.676}, "PBEsol": {"a": 5.682}}, "sites_in_r²SCAN": [["Al", "4a", 0.0, 0.0, 0.0], ["As", "4c", 0.25, 0.25, 0.25]], "starting_structure": "a measured one from the Crystallography Open Database"}, "the_guest's_place_in_r²SCAN_as_fractions_of_the_cell": [0.25, 0.419, 0.25], "nearby_atoms_in_r²SCAN_in_Å_from_the_guest_with_x_along_a_and_y_in_the_plane_of_a_and_b": [["H", 0.0, 0.0, 0.0], ["Al", -1.3, 0.58, 1.3], ["Al", 1.3, 0.58, -1.3], ["As", 2.83, 1.9, 0.04], ["As", -0.04, 1.9, -2.83], ["As", -2.83, 1.9, -0.05], ["As", 0.05, 1.9, 2.83], ["Al", -1.75, -2.71, -1.75], ["Al", 1.75, -2.71, 1.75], ["Al", -1.44, 3.36, -1.45], ["Al", 1.45, 3.36, 1.44], ["As", 2.71, -0.94, -2.71], ["As", -2.7, -0.94, 2.7], ["As", -2.87, -0.92, -2.87], ["As", 2.87, -0.92, 2.87]]}, "notes": {"on all the methods": ["These values are for this defect alone, spread at random, with no clusters or precipitates. The higher concentrations may be far more than the crystal can dissolve.", "A charged defect comes with free carriers or with other defects that balance its charge, and their own scattering is left out, as is any heat that carriers conduct. For a shallow dopant, the free carriers can scatter more than the dopant does.", "The charge's pull on the ions is included only within the supercell. In 16 tests in r²SCAN, carrying it on to 11 Å by Coulomb's law typically raised the added resistivity by about 10% (from −4 to +21%), so it's probably a little low here, unless other charges screen that pull. The rates at the lowest frequencies typically rose by half, and at most nearly threefold, while some others fell. In 56 more tests it moved the lowest resonance by over 10% in about a tenth, and at most by a factor of two.", "In r²SCAN the guest has moved 1.0 Å off the site of the As that it replaces, so it isn't a plain substitution.", "Spin–orbit coupling is left out.", "In r²SCAN, the added resistivity at 1e20 per cm³ changes by 1.4% without the finest mesh of wavevectors, by relaxation times, and by 0.89% if the second neighbours' own force constants come from the strain alone.", "The pure crystal's own force constants and scattering rates were calculated once beforehand, in 100 core-hours, which the runs below leave out.", "VASP prints its BRMIX warning once in a charged cell's first, rough run, since that starts from neutral atoms' density. That one is harmless."]}, "run_times": ["r²SCAN relaxation in VASP, 2 runs (64 to 216 atoms): 652 to 741 s each on 32 vCPUs (AMD EPYC, Intel Xeon).", "r²SCAN relaxation in VASP (64 atoms): 61 s on 16 vCPUs (Intel Xeon).", "r²SCAN force constants in VASP (64 atoms): 1,274 s on 16 vCPUs (AMD EPYC).", "the change in the force constants, and the supercell's stability, 4 runs: 1 to 2 s each on 4 vCPUs (AMD EPYC, Intel Xeon).", "r²SCAN force constants in VASP, 5 runs (216 atoms): 988 to 5,240 s each on 32 vCPUs (AMD EPYC, Intel Xeon).", "the change in the force constants, matched between the supercells, 3 runs: 1 to 2 s each on 4 vCPUs (Intel Xeon).", "the T-matrix, and the Boltzmann equation in phono3py, 3 runs: 267 to 290 s each on 16 vCPUs (Intel Xeon).", "the scattering's phase shifts, for any resonances, 3 runs: 71 to 82 s each on 16 vCPUs (Intel Xeon).", "HSE06 relaxation in VASP (64 atoms): 415 s on 16 vCPUs (Intel Xeon).", "HSE06 force constants in VASP, 2 runs (64 atoms): 626 to 2,593 s each on 16 vCPUs (AMD EPYC).", "PBEsol relaxation in VASP (64 atoms): 71 s on 16 vCPUs (Intel Xeon).", "PBEsol force constants in VASP (64 atoms): 473 s on 16 vCPUs (AMD EPYC)."]}